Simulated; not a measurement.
{"series": "O replaced by 2 Br, on bare rutile TiO₂(110)", "what_changes": "the coverage", "about": "These values are gathered from the members' own records, and the series may have further members that aren't given here. A pair of members is compared in the methods that have both. The methods disagree on it if two put it in opposite orders, each by more than any stated margin, and it's otherwise too close to tell if one is within that margin. Signs are counted likewise. A percentage is null where the mean size is within the margin. Agreement between methods doesn't show that they're right.", "quantities": [{"quantity": "the mean energy of O(surface) + 2 HBr(g) → 2 Br(surface) + H₂O(g), in eV", "methods_and_checks": ["r²SCAN+rVV10, on the lowest structures that a search on learned potentials and DFT's relaxations found. A mean or a change counts from the starting surface. RPBE, rev-vdW-DF2 and HSE06 are single points on the r²SCAN+rVV10 structures and lattice, and of those only rev-vdW-DF2 has dispersion. The cell keeps the untreated lattice, so a modified layer can be strained. Energies have no zero-point, thermal or spin–orbit terms, and none is a barrier. These values haven't been checked against measurements."], "members": [{"member": "0.9 per nm², or 1/6 for each (1×1) cell of the unreconstructed face", "note": "Back bonds broken in the cell, besides those of the atoms that were exchanged: 1. Added atoms that lie beneath a neighbour: 0.", "r²SCAN+rVV10": -1.35, "RPBE": -0.5, "rev-vdW-DF2": -1.15, "HSE06": -0.98}, {"member": "1.7 per nm², or 1/3 for each (1×1) cell of the unreconstructed face", "note": "Back bonds broken in the cell, besides those of the atoms that were exchanged: 2. Added atoms that lie beneath a neighbour: 0.", "r²SCAN+rVV10": -1.27, "RPBE": -0.38, "rev-vdW-DF2": -1.08, "HSE06": -0.86}, {"member": "2.6 per nm², or 1/2 for each (1×1) cell of the unreconstructed face", "note": "Back bonds broken in the cell, besides those of the atoms that were exchanged: 1. Added atoms that lie beneath a neighbour: 0.", "r²SCAN+rVV10": -1.07, "RPBE": -0.12, "rev-vdW-DF2": -0.9, "HSE06": -0.62}, {"member": "3.5 per nm², or 2/3 for each (1×1) cell of the unreconstructed face", "note": "The added atoms lie on the surface, and break none of its back bonds.", "r²SCAN+rVV10": -0.88, "RPBE": 0.14, "rev-vdW-DF2": -0.72, "HSE06": -0.39}, {"member": "5.2 per nm², or 1 for each (1×1) cell of the unreconstructed face", "note": "Back bonds broken in the cell, besides those of the atoms that were exchanged: 3. Added atoms that lie beneath a neighbour: 0. Atoms other than H, N, O, S and halogens that lie over 1.2 Å from the starting places that they best match: 3 Ti (up to 2.6 Å; 3 lifted by over 1.5 Å, and at most 2.2). New bonds among the surface's own atoms: 1 Ti–O.", "r²SCAN+rVV10": -0.56, "RPBE": 0.14, "rev-vdW-DF2": -0.46, "HSE06": -0.19}], "agreement": {"margin": 0.03, "all methods": {"on_each_member's_sign": {"agree": 3, "disagree": 2}, "on_each_pair's_order": {"agree": 9, "disagree": 0, "too_close_to_tell": 1}}, "RPBE against r²SCAN+rVV10": {"on_each_member's_sign": {"agree": 3, "disagree": 2}, "on_each_pair's_order": {"agree": 9, "disagree": 0, "too_close_to_tell": 1}, "mean_difference": 0.882, "mean_absolute_difference_as_percent_of_the_mean_size": 86.0, "mean_absolute_difference_in_changes_between_members_as_percent_of_their_mean_size": 37.6}, "rev-vdW-DF2 against r²SCAN+rVV10": {"on_each_member's_sign": {"agree": 5, "disagree": 0}, "on_each_pair's_order": {"agree": 10, "disagree": 0}, "mean_difference": 0.164, "mean_absolute_difference_as_percent_of_the_mean_size": 16.0, "mean_absolute_difference_in_changes_between_members_as_percent_of_their_mean_size": 11.7}, "HSE06 against r²SCAN+rVV10": {"on_each_member's_sign": {"agree": 5, "disagree": 0}, "on_each_pair's_order": {"agree": 10, "disagree": 0}, "mean_difference": 0.418, "mean_absolute_difference_as_percent_of_the_mean_size": 40.7, "mean_absolute_difference_in_changes_between_members_as_percent_of_their_mean_size": 16.2}}}, {"quantity": "the rise of the vacuum level over the slab's inside, in eV", "methods_and_checks": [{"for": ["0.9 per nm², or 1/6 for each (1×1) cell of the unreconstructed face", "1.7 per nm², or 1/3 for each (1×1) cell of the unreconstructed face", "2.6 per nm², or 1/2 for each (1×1) cell of the unreconstructed face", "5.2 per nm², or 1 for each (1×1) cell of the unreconstructed face"], "about": "r²SCAN+rVV10, on the lowest structures that a search on learned potentials and DFT's relaxations found. A mean or a change counts from the starting surface. RPBE, rev-vdW-DF2 and HSE06 are single points on the r²SCAN+rVV10 structures and lattice, and of those only rev-vdW-DF2 has dispersion. The cell keeps the untreated lattice, so a modified layer can be strained. Energies have no zero-point, thermal or spin–orbit terms, and none is a barrier. These values haven't been checked against measurements. A rebuilt layer's shift of levels depends on the structure that its search ended in, which all the methods share. In 76 such layers a second search moved it by a mean 22% (0.24 eV) in r²SCAN+rVV10, and by up to 2 eV, with a change of sign. It moved 78 plain overlayers' shifts by a mean 4%, and seven of those by 0.05 to 0.5 eV."}, {"for": ["3.5 per nm², or 2/3 for each (1×1) cell of the unreconstructed face"], "about": "r²SCAN+rVV10, on the lowest structures that a search on learned potentials and DFT's relaxations found. A mean or a change counts from the starting surface. RPBE, rev-vdW-DF2 and HSE06 are single points on the r²SCAN+rVV10 structures and lattice, and of those only rev-vdW-DF2 has dispersion. The cell keeps the untreated lattice, so a modified layer can be strained. Energies have no zero-point, thermal or spin–orbit terms, and none is a barrier. These values haven't been checked against measurements."}], "members": [{"member": "0.9 per nm², or 1/6 for each (1×1) cell of the unreconstructed face", "r²SCAN+rVV10": 0.39, "RPBE": 0.4, "rev-vdW-DF2": 0.33, "HSE06": 0.39}, {"member": "1.7 per nm², or 1/3 for each (1×1) cell of the unreconstructed face", "r²SCAN+rVV10": 0.6, "RPBE": 0.62, "rev-vdW-DF2": 0.5, "HSE06": 0.61}, {"member": "2.6 per nm², or 1/2 for each (1×1) cell of the unreconstructed face", "r²SCAN+rVV10": 0.78, "RPBE": 0.78, "rev-vdW-DF2": 0.64, "HSE06": 0.81}, {"member": "3.5 per nm², or 2/3 for each (1×1) cell of the unreconstructed face", "r²SCAN+rVV10": 0.86, "RPBE": 0.84, "rev-vdW-DF2": 0.69, "HSE06": 0.9}, {"member": "5.2 per nm², or 1 for each (1×1) cell of the unreconstructed face", "r²SCAN+rVV10": 0.93, "RPBE": 0.95, "rev-vdW-DF2": 0.77, "HSE06": 0.96}], "agreement": {"margin": 0.03, "all methods": {"on_each_member's_sign": {"agree": 5, "disagree": 0}, "on_each_pair's_order": {"agree": 10, "disagree": 0}}, "RPBE against r²SCAN+rVV10": {"on_each_member's_sign": {"agree": 5, "disagree": 0}, "on_each_pair's_order": {"agree": 10, "disagree": 0}, "mean_difference": 0.006, "mean_absolute_difference_as_percent_of_the_mean_size": 2.0, "mean_absolute_difference_in_changes_between_members_as_percent_of_their_mean_size": 7.5}, "rev-vdW-DF2 against r²SCAN+rVV10": {"on_each_member's_sign": {"agree": 5, "disagree": 0}, "on_each_pair's_order": {"agree": 10, "disagree": 0}, "mean_difference": -0.126, "mean_absolute_difference_as_percent_of_the_mean_size": 17.7, "mean_absolute_difference_in_changes_between_members_as_percent_of_their_mean_size": 20.9}, "HSE06 against r²SCAN+rVV10": {"on_each_member's_sign": {"agree": 5, "disagree": 0}, "on_each_pair's_order": {"agree": 10, "disagree": 0}, "mean_difference": 0.022, "mean_absolute_difference_as_percent_of_the_mean_size": 3.1, "mean_absolute_difference_in_changes_between_members_as_percent_of_their_mean_size": 7.5}}}, {"quantity": "the mean energy of O(surface) + 2 HBr(g) → 2 Br(surface) + H₂O(g), with the RPA, in eV", "methods_and_checks": ["r²SCAN+rVV10, as for the other mean energy. The RPA is exact exchange and the random-phase approximation's correlation on PBEsol's orbitals, in the DFT code, as single points without spin on the r²SCAN+rVV10 structures, and rSE adds renormalised single excitations. The slabs have one shifted k-point, or 2×2 where that needed a large correction, and 10 Å or more of vacuum, and the response a cutoff of 200 eV, with the DFT code's own corrections for the mesh and that cutoff. A 2×2 mesh moved three such energies by at most 2%, and six with large corrections by 1 to 22% (about 0.02 eV at most). 400 eV moved three on Si(100) by about 1%. These values haven't been checked against measurements."], "members": [{"member": "0.9 per nm², or 1/6 for each (1×1) cell of the unreconstructed face", "note": "rSE may overbind on a metal with an empty d shell: against 13 measured adsorptions on TiO₂ it did so by a mean 29% (0.23 eV), where the plain RPA erred by 8%.", "r²SCAN+rVV10": -1.35, "RPA": -1.21, "RPA+rSE": -1.46}, {"member": "1.7 per nm², or 1/3 for each (1×1) cell of the unreconstructed face", "note": "rSE may overbind on a metal with an empty d shell: against 13 measured adsorptions on TiO₂ it did so by a mean 29% (0.23 eV), where the plain RPA erred by 8%.", "r²SCAN+rVV10": -1.27, "RPA": -1.12, "RPA+rSE": -1.46}, {"member": "2.6 per nm², or 1/2 for each (1×1) cell of the unreconstructed face", "note": "rSE may overbind on a metal with an empty d shell: against 13 measured adsorptions on TiO₂ it did so by a mean 29% (0.23 eV), where the plain RPA erred by 8%.", "r²SCAN+rVV10": -1.07, "RPA": -0.93, "RPA+rSE": -1.33}, {"member": "3.5 per nm², or 2/3 for each (1×1) cell of the unreconstructed face", "note": "rSE may overbind on a metal with an empty d shell: against 13 measured adsorptions on TiO₂ it did so by a mean 29% (0.23 eV), where the plain RPA erred by 8%.", "r²SCAN+rVV10": -0.88, "RPA": -0.74, "RPA+rSE": -1.26}, {"member": "5.2 per nm², or 1 for each (1×1) cell of the unreconstructed face", "note": "rSE may overbind on a metal with an empty d shell: against 13 measured adsorptions on TiO₂ it did so by a mean 29% (0.23 eV), where the plain RPA erred by 8%.", "r²SCAN+rVV10": -0.56, "RPA": -0.45, "RPA+rSE": -0.75}], "agreement": {"margin": 0.03, "all methods": {"on_each_member's_sign": {"agree": 5, "disagree": 0}, "on_each_pair's_order": {"agree": 9, "disagree": 0, "too_close_to_tell": 1}}, "RPA against r²SCAN+rVV10": {"on_each_member's_sign": {"agree": 5, "disagree": 0}, "on_each_pair's_order": {"agree": 10, "disagree": 0}, "mean_difference": 0.136, "mean_absolute_difference_as_percent_of_the_mean_size": 13.3, "mean_absolute_difference_in_changes_between_members_as_percent_of_their_mean_size": 4.1}, "RPA+rSE against r²SCAN+rVV10": {"on_each_member's_sign": {"agree": 5, "disagree": 0}, "on_each_pair's_order": {"agree": 9, "disagree": 0, "too_close_to_tell": 1}, "mean_difference": -0.226, "mean_absolute_difference_as_percent_of_the_mean_size": 22.0, "mean_absolute_difference_in_changes_between_members_as_percent_of_their_mean_size": 31.0}}}, {"quantity": "the energy to take off TiBr₄(g), in eV", "methods_and_checks": ["r²SCAN+rVV10. Each value is one local removal from the lowest structure that a search found, with ligands from within 5 Å. What stays behind was only relaxed, so a value is an upper bound, and can jump by several eV between members with the atom that was within reach and how well its hole heals. All the methods share those structures, so their agreement doesn't make such a jump a trend in etching. None has been checked against a measurement. RPBE, rev-vdW-DF2 and HSE06 are single points on the r²SCAN+rVV10 structures and lattice, and of those only rev-vdW-DF2 has dispersion. The cell keeps the untreated lattice, so a modified layer can be strained. Energies have no zero-point, thermal or spin–orbit terms, and none is a barrier."], "members": [{"member": "1.7 per nm², or 1/3 for each (1×1) cell of the unreconstructed face", "note": "Bonds cut: 6 Ti–O and 6 Ti–Br. It had none of its 4 ligands, and took 4 from other atoms.", "r²SCAN+rVV10": 4.12, "RPBE": 0.62, "rev-vdW-DF2": 3.33, "HSE06": 2.65}, {"member": "2.6 per nm², or 1/2 for each (1×1) cell of the unreconstructed face", "note": "Bonds cut: 5 Ti–O and 5 Ti–Br. It had 1 of its 4 ligands, and took 3 from other atoms.", "r²SCAN+rVV10": 4.2, "RPBE": 0.25, "rev-vdW-DF2": 3.4, "HSE06": 2.47}, {"member": "3.5 per nm², or 2/3 for each (1×1) cell of the unreconstructed face", "note": "Bonds cut: 4 Ti–O and 4 Ti–Br. It had 2 of its 4 ligands, and took 2 from other atoms.", "r²SCAN+rVV10": 2.72, "RPBE": -1.35, "rev-vdW-DF2": 2.09, "HSE06": 0.86}, {"member": "5.2 per nm², or 1 for each (1×1) cell of the unreconstructed face", "note": "Bonds cut: 5 Ti–O and 5 Ti–Br. It had 1 of its 4 ligands, but by the net change it left 1 of those behind, and took 4 from other atoms.", "r²SCAN+rVV10": 2.33, "RPBE": -1.45, "rev-vdW-DF2": 1.85, "HSE06": 0.52}], "agreement": {"margin": 0.03, "all methods": {"on_each_member's_sign": {"agree": 2, "disagree": 2}, "on_each_pair's_order": {"agree": 5, "disagree": 1}}, "RPBE against r²SCAN+rVV10": {"on_each_member's_sign": {"agree": 2, "disagree": 2}, "on_each_pair's_order": {"agree": 5, "disagree": 1}, "mean_difference": -3.83, "mean_absolute_difference_as_percent_of_the_mean_size": 114.4, "mean_absolute_difference_in_changes_between_members_as_percent_of_their_mean_size": 26.8}, "rev-vdW-DF2 against r²SCAN+rVV10": {"on_each_member's_sign": {"agree": 4, "disagree": 0}, "on_each_pair's_order": {"agree": 6, "disagree": 0}, "mean_difference": -0.675, "mean_absolute_difference_as_percent_of_the_mean_size": 20.2, "mean_absolute_difference_in_changes_between_members_as_percent_of_their_mean_size": 16.0}, "HSE06 against r²SCAN+rVV10": {"on_each_member's_sign": {"agree": 4, "disagree": 0}, "on_each_pair's_order": {"agree": 5, "disagree": 1}, "mean_difference": -1.72, "mean_absolute_difference_as_percent_of_the_mean_size": 51.4, "mean_absolute_difference_in_changes_between_members_as_percent_of_their_mean_size": 17.8}}}]}